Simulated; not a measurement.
{"formula": "Cs2RbI3", "space_group": "P-3m1", "property": "Bader charges", "method": {"name": "r²SCAN+rVV10, with Bader's analysis of the density", "program": "our DFT code", "known_error": "In our tests on over 100 crystals, our DFT code's and VASP's mean charges of an element differed by 0.01 e in the median, and by about 0.3 e at most, in perchlorates, where our DFT code's match a calculation with all the electrons."}, "notes": ["A Bader charge is not an oxidation state: in a salt it's usually smaller, and in an alloy it also counts how the atoms share the space.", "Our own script averages the atoms' charges, and gives any maximum of the density on a bond between two like atoms of a non-metal or metalloid to those atoms.", "The values leave out spin–orbit coupling.", "The remaining notes are on the crystal's structure and ground state.", "The gap of a halide in r²SCAN+rVV10 is typically 25 to 35% too narrow, by our tests.", "With spin–orbit coupling a gap in r²SCAN+rVV10 is usually too narrow, so it needn't be nearer the real one than the gap without."], "structure": {"cell": {"a": 5.327, "c": 13.129}, "sites": [["Cs", "2d", "1/3", "2/3", 0.3269], ["Rb", "1a", 0, 0, 0], ["I", "1b", 0, 0, 0.5], ["I", "2d", "1/3", "2/3", 0.8465]], "relaxed_in": "r²SCAN+rVV10", "starting_structure": "a calculated one from the Open Quantum Materials Database"}, "values": {"mean_charges_e": {"Cs": 0.81, "Rb": 0.83, "I": -0.82}, "mean_basin_volumes_Å3": {"Cs": 42.2, "Rb": 31.3, "I": 64.3}}, "ground_state": {"method": "r²SCAN+rVV10", "program": "our DFT code", "energy_above_hull_meV_per_atom": 29, "magnetic_order": "none"}, "notes_on_the_results": {"notes": ["The basins leave out 4% of the cell, where the density is under 0.001 electrons per bohr³."]}, "run_times": {"this_property": ["Our DFT code, r²SCAN+rVV10 single point with Bader charges (6 atoms, 144 k-points): 24 s on 4 vCPUs (Intel Xeon)."]}}